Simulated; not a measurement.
{"formula": "AgMg2GaSe4", "space_group": "I-42m", "property": "electric field gradients and quadrupole couplings", "method": {"name": "r²SCAN+rVV10", "program": "dft", "known_error": "In our tests on 74 crystals, 83 quadrupole couplings of various elements lay typically 10% from the measured ones, and within 25% four times in five, though small ones can be far off."}, "notes": ["The gradients are for atoms at rest. Vzz is the tensor's principal value of largest size. A coupling is the size of eQVzz/h, for the isotope's tabulated quadrupole moment Q (Stone, IAEA, INDC(NDS)-0833, 2021).", "The remaining notes are on the crystal's structure and ground state.", "r²SCAN+rVV10 puts Cu's and Ag's filled d levels too high, so such a compound's gap is typically 0.6 to 1.1 eV too narrow, and can close."], "values": {"sites": {"Ag": {"Vzz_1e21_V_per_m2": 4.29, "asymmetry": 0.0}, "Mg": {"Vzz_1e21_V_per_m2": 0.22, "asymmetry": 0.0, "isotope": "25Mg", "quadrupole_coupling_size_MHz": 1.04, "highest_NQR_line_MHz": 0.313}, "Ga": {"Vzz_1e21_V_per_m2": -0.46, "asymmetry": 0.0, "Vzz_axis": "along c", "isotope": "69Ga", "quadrupole_coupling_size_MHz": 1.92, "highest_NQR_line_MHz": 0.959}, "Se": {"Vzz_1e21_V_per_m2": 17.2, "asymmetry": 0.07}}}, "structure": {"cell": {"a": 5.985, "c": 11.283}, "sites": [["Ag", "2a", 0, 0, 0], ["Mg", "4d", 0, 0.5, 0.25], ["Ga", "2b", 0, 0, 0.5], ["Se", "8i", 0.2322, 0.2322, 0.3769]], "relaxed_in": "r²SCAN+rVV10", "starting_structure": "a calculated one, made by putting other elements into a structure from the Materials Project or the Crystallography Open Database and relaxing it with the learned potential PET-OMat"}, "ground_state": {"method": "r²SCAN+rVV10", "program": "dft", "energy_above_hull_meV_per_atom": 17, "magnetic_order": "none"}, "notes_on_the_results": {"notes": ["By Löwdin's projections, Ga's p orbital along the axis of Vzz holds 0.60 electrons, and the two across it 0.57 each on average. These counts move charge from anions to cations, so they compare only between sites with like neighbours, and to about 0.03 electron. So small an imbalance says little about the gradient."]}, "run_times": {"this_property": ["r²SCAN+rVV10 single point with electric field gradients (8 atoms, 200 k-points): 25 s on 4 vCPUs (Intel Xeon).", "r²SCAN+rVV10 single point (8 atoms, 200 k-points): 28 s on 4 vCPUs (Intel Xeon).", "Together these used 3.5 vCPU-minutes."]}}